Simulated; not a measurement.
{"formula": "SrGa12O19", "space_group": "P6_3/mmc", "property": "barrier to an ion's migration", "of": {"ion": "Sr", "charge": 2, "mechanism": "vacancy", "path": "the easiest"}, "method": {"name": "a search for hops in the learned potential PET-MAD, which gave no path to be calculated in r²SCAN", "program": "UPET 0.3.1 and ASE 3.30", "known_error": "For doubly charged ions in crystals without moments we have compared only four barriers with measurements, which plain r²SCAN missed by 0.1 to 0.3 eV, three of them too low."}, "notes": ["The search ran in the learned potential PET-MAD, in a supercell of 192 atoms that repeats every 10.0 Å, with the crystal's lattice held. The potential has no notion of charge.", "Every barrier, place, length and energy here, but the perfect crystal's, comes from structures that the learned potential relaxed and DFT didn't.", "Within one search, any second potential only recalculates the energies, with no atom moved, and its figures aren't given here.", "The remaining notes are on the crystal's structure and ground state.", "The gap in r²SCAN is typically 20 to 30% too narrow, by our tests."], "structure": {"cell": {"a": 5.799, "c": 22.78}, "sites": [["Sr", "2c", "1/3", "2/3", 0.25], ["Ga", "2a", 0, 0, 0], ["Ga", "2b", 0, 0, 0.25], ["Ga", "4f", "1/3", "2/3", 0.5273], ["Ga", "4f", "1/3", "2/3", 0.69], ["Ga", "12k", 0.1681, 0.3362, 0.1095], ["O", "4e", 0, 0, 0.1501], ["O", "4f", "1/3", "2/3", 0.0553], ["O", "6h", 0.8177, 0.6354, 0.25], ["O", "12k", 0.1554, 0.3108, 0.5526], ["O", "12k", 0.4955, 0.991, 0.1502]], "relaxed_in": "r²SCAN", "starting_structure": "a calculated one from the Materials Cloud three-dimensional crystals database, as copied in the data set Massive Atomic Diversity"}, "values": {"barrier_eV": null}, "ground_state": {"method": "r²SCAN", "program": "dft", "energy_above_hull_meV_per_atom": 0, "magnetic_order": "none"}, "notes_on_the_results": {"notes": ["No barrier is given, since the search in the learned potential found no path through the crystal among the hops of up to 6.3 Å that it screened. It dropped 1 of those, for lying over about 5 eV halfway or for sliding to another resting place. Longer hops weren't tried."]}, "run_times": {"this_property": ["The learned potential PET-MAD, relaxations and nudged elastic bands for a vacancy's hops (191 atoms, minima and saddles relaxed again with 383 atoms): 2.6 min on 16 vCPUs (Intel Xeon)."]}}